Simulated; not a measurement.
{"formula": "CrNiRh2", "space_group": "I4/mmm", "property": "Bader charges", "method": {"name": "r²SCAN, with Bader's analysis of the density", "program": "our DFT code", "known_error": "In our tests on over 100 crystals, our DFT code's and VASP's mean charges of an element differed by 0.01 e in the median, and by about 0.3 e at most, in perchlorates, where our DFT code's match a calculation with all the electrons."}, "notes": ["A Bader charge is not an oxidation state: in a salt it's usually smaller, and in an alloy it also counts how the atoms share the space.", "Our own script averages the atoms' charges, and gives any maximum of the density on a bond between two like atoms of a non-metal or metalloid to those atoms.", "Electrons between the atoms, as in an electride, count as an atom's unless the density has a maximum there.", "The remaining notes are on the crystal's structure and ground state.", "r²SCAN puts the magnetic metals Cr, Fe and Co too low in energy beside many of their compounds, so one that has been made can seem unstable, most of all where that element is among its competing phases.", "r²SCAN can give a metal moments that are too large, or that the real one lacks, and can choose the wrong order."], "caution": "The crystal's structure or ground state is in some doubt; see the notes after the results.", "structure": {"cell": {"a": 3.772, "c": 7.216}, "sites": [["Cr", "2a", 0, 0, 0], ["Ni", "2b", 0, 0, 0.5], ["Rh", "4d", 0, 0.5, 0.25]], "relaxed_in": "r²SCAN", "starting_structure": "a calculated one from the Alexandria database"}, "values": {"mean_charges_e": {"Cr": 0.97, "Ni": 0.04, "Rh": -0.5}, "mean_basin_volumes_Å3": {"Cr": 9.7, "Ni": 11.0, "Rh": 15.3}}, "ground_state": {"method": "r²SCAN", "program": "our DFT code", "energy_above_hull_meV_per_atom": 59, "magnetic_order": "antiferromagnetic", "kind_of_order_is_decided_in_this_method": false}, "notes_on_the_results": {"notes": ["The remaining notes are on the crystal's structure and ground state.", "The magnetic order is undecided, since the lowest states are too close to rank with confidence."]}, "run_times": {"this_property": ["Our DFT code, r²SCAN single point with Bader charges (8 atoms, 2,400 k-points, spin-polarised): 1.8 min on 16 vCPUs (Intel Xeon)."]}}